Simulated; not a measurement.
{"property": "capture of carriers at a defect's level", "host": "diamond", "formula": "C", "space_group": "Fd-3m", "defect": "Mg on a site of C next to a vacancy of C", "symbol": "Mg_C–v_C", "level": "(0/-1)", "series": ["Capture at the levels of Mg_C–v_C in diamond", "Capture at the (0/-1) level of Mg_C in diamond, alone and with a neighbouring defect", "Capture at the (0/-1) level of v_C in diamond, alone and with a neighbouring defect"], "method": "Every value is calculated by DFT, and not measured, in our plane-wave PAW DFT code. Each is under its method's name: the screened hybrid HSE06; DD-r²SCAN, which is r²SCAN with a share of 1/ε∞ = 0.173 of unscreened exact exchange; the middle-range hybrid HISS; or plain r²SCAN, whose gap is too narrow. The cell has 216 sites, on r²SCAN's lattice, with a shifted 2×2×2 k-mesh and smooth cutoffs centred on 390 eV (HSE06, DD-r²SCAN, HISS and r²SCAN). Each charge's start came from a search of many sites, shapes and spins in r²SCAN and HSE06, on an earlier build. HSE06 relaxed those starts. To find two states that a downhill path joins, one charge's structure is then given the other charge and relaxed. Each method relaxed both states at those spins, and followed each along the line through the minima, with closed shells kept unpolarised. Lower electronic states were searched for at both minima's structures, and not at the other points. The points take a looser SCF tolerance than the default, which moved a test's energy by under 0.2 meV. Where the carrier leaves its orbital on the defect, the difference of the two curves is extended as a straight line. Levels have Kumagai and Oba's correction (Phys. Rev. B 89, 195205), and count from that method's own band edges. Cross-sections follow Alkauskas, Yan and Van de Walle (Phys. Rev. B 90, 075202), on each method's anharmonic curves. All take HSE06's electron–phonon coupling with the bands within 26 meV of the edge, uncorrected for the cell's charge, and a point charge's Sommerfeld factor at HSE06's harmonic mean mass. That analysis is by our own code. There is no spin–orbit coupling, dispersion term, vibrational entropy or narrowing of the gap by vibrations.", "lab_check": {"result": "This kind missed most of the marks that were set before it was compared with measurements. Only its levels passed. The figures are HSE06's, mostly for Si, Ge and GaN, and no gate oxide or silicon nitride was checked.", "levels": "Passed in HSE06 and DD-r²SCAN, and missed in the other two. 55 of 57 were found, and missed by 0.13 eV on average (10% of the gap), and by up to 0.67. DD-r²SCAN's missed by 0.13, HISS's by 0.18 and r²SCAN's by 0.28. Differences within a host missed by 0.14 eV, which is 90% of their mean size, though those over 0.2 eV had the right sign in 93% of pairs. The only three in oxides (Ga₂O₃ and ZnO) were all about 0.4 eV too shallow (34 to 71% of their depth). HSE06's gaps of GaN and AlN are 8% too narrow, and the other hybrids' 5 to 16% too wide. Oxides' gaps may be further off.", "relaxation_energies": "Missed. 20 were too large by 0.17 eV on average (53% of the measured mean), as an offset and not a factor, and the other hybrids' were larger still. In GaN about 0.07 eV of that comes from how the measured ones are defined. Changes within a host were good to 28%, and those over 0.1 eV had the right sign in 96% of pairs. Ten phonon energies were 37% too low, largely as they leave out the ions beyond the cell.", "light": "Missed. All 16 energies were too low, by 0.45 eV on average (17%; DD-r²SCAN's missed by 12% and HISS's by 11%) and by up to 1.3 in ZnO, though changes over 0.2 eV within a host all had the right sign. Ten widths in GaN were within 11% on average, but their order was unreliable.", "cross_sections": "Missed badly. 30 of 44 got a value. The 16 that release under three times their relaxation energy were off by a median factor of 10, and by up to 10⁵. The other 14 were off by a median factor of about 6,000, and by up to 10¹⁰ or more, nearly all too low, as were all 7 at attractive centres.", "barriers": "Missed. The cross-sections' own had a value for only 11, which missed by 0.02 eV on average, or as much as their size. Of the 16 classical barriers on the curves, 8 were under 0.1 eV, and the rest were 0.12 to 2.3 eV. So a high barrier or a small cross-section here doesn't show that the real capture is slow."}, "known_error": "A random sample, of 69 levels of 25 defects, was repeated in HSE06 in a cell about twice as large, at one k-point. In gaps over 2 eV the levels moved by 0.3% of the gap on average, the relaxation energies by 1.5% of their mean and the barriers by 5% of theirs. In narrower gaps those were 1.3%, 7% and 27%, the last mostly in a few cases. Cross-sections typically moved under twofold, but at worst by over 10⁵ (in Ge). By the later, fuller set of those repeats, about one in nine distances between the minima, and one in seven Huang–Rhys factors, moved by 10% or more. Searching 26 crossings in all coordinates changed their barriers by about 20% of their mean, and lowered 5 by over 0.1 eV. In a small cell, VASP's HSE06 repeated 172 sums of the two relaxation energies to 0.3% of their mean in the wider gaps, and to 0.5% in the narrower. In one more it ended in another electronic state, and was 55% higher. A barrier that rests on an extended curve is rough. Searching 61 defects again, with three times the random moves, found a lower state at 7 of their 183 stable charges (4%).", "definitions": "Q is the mass-weighted distance along the straight line from the higher charge's minimum (x = 0) to the lower's (x = 1). A charge's relaxation energy is its energy at the other's structure above its own minimum. Its phonon energy is from the cell's curvature along Q about that minimum, and its Huang–Rhys factor counts the phonons in its relaxation. A barrier on the curves is the least classical energy at which the two states meet, with the carrier at its band's edge. Tunnelling or a crossing off the line can make a real activation energy far lower, and a repulsive centre's field adds to it. Marcus's is (released − λ)²/4λ, for the mean relaxation energy λ, where the two are within twofold. A capture is inverted if it releases more than the final charge's relaxation energy. Light's energies are vertical ones, between the level and that band's edge. They're given where they lie in the gap and both charges keep the carrier on the defect, and don't show that it glows. A width is at half height, for a Gaussian. It takes one vibration along the line for all those in the cell, and so is narrower than they would give wherever soft and stiff ones both take part. A cross-section is for direct capture by many phonons alone, into one final structure, and is the coefficient over √(3kT/m), with the density-of-states mass. It leaves out capture through excited or hydrogen-like states, other vibrations, Auger capture and light, so a real one can be far larger. The carrier is taken to be in its band, though many oxides trap holes by themselves. A host's atom between the sites, with an empty site beside it, has sometimes just swung aside by about 1 Å, with its bonds whole. A small v is a vacancy.", "notes_with_values_in_HSE06_unless_they_name_another_method": ["Some of these results are doubtful; see the notes after them."], "band_gap_eV": {"HSE06": 5.29, "DD-r²SCAN": 5.59, "HISS": 6.02, "r²SCAN": 4.36}, "level_above_valence_band_eV": {"HSE06": 2.38, "DD-r²SCAN": 2.52, "HISS": 2.74, "r²SCAN": 1.86}, "distance_between_the_minima_u½Å": {"HSE06": 0.45, "DD-r²SCAN": 0.49, "HISS": 0.54, "r²SCAN": 0.38}, "longest_move_of_an_atom_Å": {"HSE06": 0.05, "DD-r²SCAN": 0.06, "HISS": 0.07, "r²SCAN": 0.04}, "states": [{"charge": 0, "net_spin_μB": 0, "structure_in_HSE06": "One Mg lies about midway between a 4-fold site of C and a 4-fold site of C, both empty, with 12 C at 2.08 to 2.65 Å. Only an atom's twelve nearest neighbours are counted, and others may be as near as the last.", "relaxation_energy_eV": {"HSE06": 0.15, "DD-r²SCAN": 0.17, "HISS": 0.21, "r²SCAN": 0.11}, "phonon_energy_meV": {"HSE06": 77, "DD-r²SCAN": 77, "HISS": 76, "r²SCAN": 79}, "Huang_Rhys_factor": {"HSE06": 1.9, "DD-r²SCAN": 2.2, "HISS": 2.7, "r²SCAN": 1.3}}, {"charge": -1, "net_spin_μB": 1, "structure_in_HSE06": "One Mg lies about midway between a 4-fold site of C and a 4-fold site of C, both empty, with 8 C at 2.02 to 2.62 Å.", "relaxation_energy_eV": {"HSE06": 0.13, "DD-r²SCAN": 0.17, "HISS": 0.21, "r²SCAN": 0.1}, "phonon_energy_meV": {"HSE06": 78, "DD-r²SCAN": 79, "HISS": 80, "r²SCAN": 79}, "Huang_Rhys_factor": {"HSE06": 1.7, "DD-r²SCAN": 2.1, "HISS": 2.7, "r²SCAN": 1.2}}], "electron_capture": {"reaction": "Mg_C–v_C(0) + e⁻ → Mg_C–v_C(-1)", "centre": "neutral", "energy_released_eV": {"HSE06": 2.92, "DD-r²SCAN": 3.06, "HISS": 3.28, "r²SCAN": 2.49}, "barrier_rests_on_an_extended_curve_in": "HSE06, DD-r²SCAN, HISS and r²SCAN", "barrier_on_the_curves_eV": {"HSE06": "over 2.5", "DD-r²SCAN": "over 2.5", "HISS": "over 2.5", "r²SCAN": "over 2.5"}, "Marcus's_barrier_eV": {"HSE06": "over 2.5", "DD-r²SCAN": "over 2.5", "HISS": "over 2.5", "r²SCAN": "over 2.5"}, "emitted_light_eV": {"HSE06": 2.78, "DD-r²SCAN": 2.89, "HISS": 3.07, "r²SCAN": 2.4}, "its_width_at_0_K_eV": {"DD-r²SCAN": 0.26, "HISS": 0.3}, "absorbed_light_that_frees_the_carrier_eV": {"HSE06": 3.06, "DD-r²SCAN": 3.24, "HISS": 3.49, "r²SCAN": 2.6}, "doubts_on_the_cross_section": "In HSE06 the capture releases over three times its relaxation energy, where one vibration gives far too little, and other routes usually take over.", "direct_multiphonon_cross_section_at_300_K_cm²": {"HSE06": "under 1e-24", "DD-r²SCAN": "under 1e-24", "HISS": "under 1e-24", "r²SCAN": "under 1e-24"}, "in_HSE06": {"coupling_eV_per_u½Å": 0.028, "coupling_taken_at": "Mg_C–v_C(-1)", "Sommerfeld_factor_at_300_K": 1.0}}, "hole_capture": {"reaction": "Mg_C–v_C(-1) + h⁺ → Mg_C–v_C(0)", "centre": "attractive", "energy_released_eV": {"HSE06": 2.38, "DD-r²SCAN": 2.52, "HISS": 2.74, "r²SCAN": 1.86}, "barrier_rests_on_an_extended_curve_in": "HSE06, DD-r²SCAN and HISS", "barrier_on_the_curves_eV": {"HSE06": "over 2.5", "DD-r²SCAN": "over 2.5", "HISS": "over 2.5", "r²SCAN": "over 2.5"}, "Marcus's_barrier_eV": {"HSE06": "over 2.5", "DD-r²SCAN": "over 2.5", "HISS": "over 2.5", "r²SCAN": "over 2.5"}, "emitted_light_eV": {"HSE06": 2.23, "DD-r²SCAN": 2.35, "HISS": 2.53, "r²SCAN": 1.76}, "its_width_at_0_K_eV": {"HSE06": 0.25, "DD-r²SCAN": 0.27, "HISS": 0.3, "r²SCAN": 0.22}, "absorbed_light_that_frees_the_carrier_eV": {"HSE06": 2.51, "DD-r²SCAN": 2.69, "HISS": 2.95, "r²SCAN": 1.96}, "doubts_on_the_cross_section": "In HSE06 the capture releases over three times its relaxation energy, where one vibration gives far too little, and other routes usually take over. An attractive centre often captures much faster through its hydrogen-like states.", "direct_multiphonon_cross_section_at_300_K_cm²": {"HSE06": "under 1e-24", "DD-r²SCAN": "under 1e-24", "HISS": "under 1e-24", "r²SCAN": "under 1e-24"}, "in_HSE06": {"coupling_eV_per_u½Å": 0.0084, "coupling_taken_at": "Mg_C–v_C(-1)", "Sommerfeld_factor_at_300_K": 16.0}}, "agreement_between_methods": {"the_level_lies": {"in the gap's lower half": "HSE06, DD-r²SCAN, HISS and r²SCAN"}, "the_lower_barrier_on_the_curves_is": {"neither, within 0.05 eV or both too high": "HSE06, DD-r²SCAN, HISS and r²SCAN"}, "the_electron's_capture_is": {"inverted": "HSE06, DD-r²SCAN, HISS and r²SCAN"}, "the_hole's_capture_is": {"inverted": "HSE06, DD-r²SCAN, HISS and r²SCAN"}, "range_of_λ_among_the_hybrids_as_percent_of_its_mean": 41}, "atoms_in_HSE06": {"orbital_that_takes_the_carrier": "By Löwdin's projections at x = 0.5 and one k-point, which can make like atoms differ, it has 36% on C5 (mostly p) and 33% on C1 (mostly p), and 5% on the half of the atoms that is furthest from the defect.", "bonds_and_near_distances_that_change_most_Å_from_0_to_-1": ["C1–Mg1 2.084 → 2.020", "C5–Mg1 2.084 → 2.021", "C3–Mg1 2.084 → 2.107", "C2–Mg1 2.084 → 2.106", "C5–C7 1.510 → 1.492", "C1–C6 1.510 → 1.492"], "columns": "atom | place at x = 0, in Å from the defect's middle | move to x = 1, in Å | moments at x = 0 and 1, in μB", "nearest_atoms": ["Mg1 | 0.00 0.00 0.00 | -0.02 0.05 0.02 | 0.00 0.04", "C1 | 0.53 1.43 1.43 | 0.01 -0.04 0.00 | 0.36 -0.02", "C2 | 1.43 -1.43 0.53 | -0.01 0.02 0.00 | -0.36 0.33", "C3 | -0.53 -1.43 -1.43 | 0.00 0.02 0.01 | -0.36 0.33", "C4 | -1.43 -0.53 1.43 | -0.01 -0.01 0.01 | 0.36 -0.39", "C5 | -1.43 1.43 -0.53 | 0.00 -0.04 -0.01 | 0.36 -0.03", "C6 | 1.35 0.45 2.24 | 0.02 0.01 0.02 | 0.03 0.00", "C7 | -2.24 0.45 -1.35 | -0.02 0.01 -0.02 | 0.03 0.00"]}, "curves_in_HSE06": {"columns": "x | Q in u½Å | the cell's energy in eV above its own minimum, of Mg_C–v_C(0) | of Mg_C–v_C(-1). Brackets mark a point that the curve leaves out, as one charge's electrons are changing their state there or before it, and a dash one that wasn't obtained.", "points": ["-4.46 | -2.02 | 2.587 | –", "-3.22 | -1.46 | 1.388 | –", "-2.07 | -0.94 | 0.590 | –", "-0.98 | -0.44 | 0.136 | (0.292)", "0.00 | 0.00 | 0.000 | (0.135)", "0.25 | 0.11 | 0.009 | 0.080", "0.50 | 0.23 | 0.036 | 0.036", "0.75 | 0.34 | 0.082 | 0.009", "1.00 | 0.45 | 0.146 | 0.000", "1.98 | 0.89 | 0.583 | 0.147", "2.97 | 1.34 | 1.326 | 0.610", "3.96 | 1.79 | 2.362 | 1.407", "4.98 | 2.25 | (3.735) | 2.604"]}, "host_crystal": {"primitive_cell_Å": ["0.0000 1.7799 -1.7799", "-1.7799 -1.7799 0.0000", "0.0000 1.7799 1.7799"], "supercell_matrix": [[-3, 0, 3], [-3, 0, -3], [-3, -6, -3]], "nearest_image_Å": 10.7, "means_over_directions_in_r²SCAN": {"optical_permittivity": 5.78, "static_permittivity": 5.78}, "masses_of_one_band_and_valley_in_HSE06": {"electron": {"density_of_states": 0.48, "harmonic_mean": 0.37}, "hole": {"density_of_states": 0.61, "harmonic_mean": 0.33}}}, "notes_on_the_results": {"notes_with_values_in_HSE06_unless_they_name_another_method": ["Mg_C–v_C(0) has opposed moments, and may be a broken-symmetry stand-in for its true spin state.", "This Mg_C–v_C(-1) lies 0.03 eV above the lowest that was found at that charge, which has a net spin of 3 μB against this one's 1. The level between the two charges' lowest states is at 2.35 eV from the valence band's edge.", "Mg_C–v_C(-1) has opposed moments, and may be a broken-symmetry stand-in for its true spin state.", "When the lowest Mg_C–v_C(-1) was given a hole, it relaxed to a state 0.36 eV above the lowest Mg_C–v_C(0), which has a net spin of 0 μB against this one's 2.", "One carrier changes the net spin by only 1 μB, so no single capture joins the two charges' lowest states.", "In HSE06 and r²SCAN the carrier changes its orbital on the defect between the minima. The curves keep to one orbital, so barriers beyond that change are less sure."]}, "run_times": ["HSE06 relaxation and search for lower electronic states in our DFT code, 4 runs (215 atoms): 29 to 52 s each on one H100.", "HSE06 in our DFT code: both charges' relaxations, the points of both curves, and the searches for lower electronic states (215 atoms): 239 s on one H100.", "HSE06 relaxation of the perfect supercell, and band edges in the primitive cell, in our DFT code (216 atoms): 9 s on one H200.", "HSE06 electron–phonon couplings with the band edges in our DFT code (215 atoms): 130 s on one H100.", "DD-r²SCAN in our DFT code: both charges' relaxations, the points of both curves, and the searches for lower electronic states (215 atoms): 246 s on one H100.", "DD-r²SCAN relaxation of the perfect supercell, and band edges in the primitive cell, in our DFT code (216 atoms): 15 s on one H200.", "HISS in our DFT code: both charges' relaxations, the points of both curves, and the searches for lower electronic states (215 atoms): 357 s on one H100.", "HISS relaxation of the perfect supercell, and band edges in the primitive cell, in our DFT code (216 atoms): 27 s on one H200.", "r²SCAN in our DFT code: both charges' relaxations, the points of both curves, and the searches for lower electronic states (215 atoms): 1,489 s on 32 vCPUs (Intel Xeon 6975P-C).", "r²SCAN relaxation of the perfect supercell, and band edges in the primitive cell, in our DFT code (216 atoms): 27 s on 32 vCPUs (Intel Xeon)."]}